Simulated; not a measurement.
{"formula": "LaPtSi2", "space_group": "Cmcm", "property": "phonon spectrum", "method": {"name": "harmonic phonons by finite displacements in r²SCAN", "program": "The DFT code for the forces and phonopy 4.13 for the interpolation, with our own scripts for the force constants and sums", "known_error": "In our tests on crystals that r²SCAN makes metals without moments, the entropy at 298 K was typically 2% from the measured one and at worst 13% too low (13 crystals), the highest optical frequency at Γ, without any longitudinal shift, typically 4% and at worst 14% (14), and the zone's boundary wasn't tested."}, "notes": ["The force constants are from frozen waves at 13 distinct wavevectors, on a superlattice that is at least 12 Å across.", "The electrons are smeared by 0.15 eV, which weakens any anomaly that comes from the Fermi surface.", "The sums over the modes are given whether or not the crystal survives to each temperature, and leave out anharmonicity, thermal expansion and the electrons' part.", "The k-points can move a metal's low modes far: in our tests a denser mesh raised one by half in one metal, and made a large imaginary one real in another.", "An instability that the Fermi surface causes between the calculated wavevectors could be missed, as could a weak one to a uniform strain.", "The Debye temperature is that of a Debye spectrum with the same mean frequency, and can lie far from the usual one, which rests on the sound waves.", "The dispersion's lines are in the reciprocal axes of the conventional cell, and run from Γ up to the wave that doubles the primitive cell. A point with * is interpolated, which is least sure for the lowest branches, and can make a real mode imaginary.", "Wavevectors q are in the reciprocal axes of the conventional cell. After ≡ comes the shortest equivalent one.", "The values leave out spin–orbit coupling."], "values": {"has_imaginary_modes": false, "highest_frequency_cm-1": 370, "optical_frequencies_at_gamma_cm-1": [98, 100, 104, 108, 111, 112, 120, 123, 134, 176, 181, 201, 279, 283, 294, 297, 301, 304, 328, 334, 366], "frequencies_at_zone_boundary_cm-1": {"q = (1, 0, 0) ≡ (0, 1, 0)": [47, 48, 71, 76, 84, 97, 105, 108, 120, 120, 121, 130, 174, 180, 201, 278, 286, 290, 292, 303, 309, 322, 326, 370], "q = (1, 0, 1/2) ≡ (0, 1, 1/2)": [77, 77, 85, 85, 110, 110, 114, 114, 125, 125, 139, 139, 182, 182, 253, 253, 285, 285, 308, 308, 330, 330, 346, 346], "q = (0, 0, 1/2)": [77, 77, 92, 92, 110, 110, 113, 113, 123, 123, 138, 138, 184, 184, 255, 255, 286, 286, 310, 310, 332, 332, 346, 346], "q = (1/2, 1/2, 0)": [79, 82, 83, 92, 108, 111, 111, 117, 117, 126, 132, 136, 174, 182, 205, 281, 301, 302, 302, 310, 316, 320, 324, 367], "q = (1/2, 1/2, 1/2)": [93, 93, 97, 97, 114, 114, 118, 118, 122, 122, 144, 144, 195, 195, 248, 248, 270, 270, 316, 316, 335, 335, 348, 348]}, "dispersion_cm-1": {"(ζ, 0, 0)": {"ζ = 0": [0, 0, 0, 98, 100, 104, 108, 111, 112, 120, 123, 134, 176, 181, 201, 279, 283, 294, 297, 301, 304, 328, 334, 366], "ζ = 1/4*": [45, 53, 79, 98, 103, 105, 111, 111, 120, 121, 125, 136, 177, 178, 202, 282, 284, 300, 305, 306, 306, 323, 330, 367], "ζ = 1/2": [79, 83, 83, 93, 108, 111, 111, 117, 117, 126, 134, 135, 175, 182, 205, 281, 301, 301, 302, 310, 316, 320, 324, 367], "ζ = 3/4*": [59, 64, 74, 91, 103, 109, 114, 116, 117, 120, 124, 129, 178, 178, 204, 281, 286, 295, 306, 308, 311, 320, 322, 368], "ζ = 1": [47, 48, 71, 76, 84, 97, 105, 108, 120, 120, 121, 130, 174, 180, 201, 278, 286, 290, 292, 303, 309, 322, 326, 370]}, "(0, ζ, 0)": {"ζ = 0": [0, 0, 0, 98, 100, 104, 108, 111, 112, 120, 123, 134, 176, 181, 201, 279, 283, 294, 297, 301, 304, 328, 334, 366], "ζ = 1/4*": [15, 15, 25, 93, 97, 105, 108, 114, 114, 119, 123, 133, 175, 181, 201, 279, 284, 293, 295, 301, 305, 328, 331, 367], "ζ = 1/2": [29, 29, 49, 85, 89, 105, 108, 115, 117, 117, 122, 132, 174, 180, 201, 278, 285, 292, 292, 302, 306, 327, 327, 369], "ζ = 3/4*": [41, 41, 70, 76, 80, 105, 106, 108, 119, 120, 121, 131, 173, 180, 201, 278, 286, 290, 291, 303, 308, 323, 327, 369], "ζ = 1": [47, 48, 71, 76, 84, 97, 105, 108, 120, 120, 121, 130, 174, 180, 201, 278, 286, 290, 292, 303, 309, 322, 326, 370]}, "(0, 0, ζ)": {"ζ = 0": [0, 0, 0, 98, 100, 104, 108, 111, 112, 120, 123, 134, 176, 181, 201, 279, 283, 294, 297, 301, 304, 328, 334, 366], "ζ = 1/8*": [25, 30, 50, 98, 104, 104, 105, 112, 114, 121, 124, 135, 174, 184, 200, 280, 283, 292, 300, 301, 309, 330, 333, 364], "ζ = 1/4*": [47, 58, 83, 97, 106, 107, 107, 114, 120, 123, 128, 136, 171, 197, 198, 282, 283, 293, 295, 308, 320, 333, 334, 358], "ζ = 3/8*": [64, 79, 89, 92, 107, 109, 115, 116, 119, 122, 136, 137, 175, 192, 225, 276, 284, 289, 300, 312, 329, 332, 340, 352], "ζ = 1/2": [77, 77, 92, 92, 110, 110, 113, 113, 123, 123, 138, 138, 184, 184, 255, 255, 286, 286, 310, 310, 332, 332, 346, 346]}}, "density_of_states": {"bin_width_cm-1": 20, "percent_of_modes": [0, 0, 2, 4, 10, 19, 13, 1, 3, 5, 3, 1, 1, 5, 8, 10, 9, 3, 2]}, "mean_frequency_cm-1": 194, "mean_frequency_by_element_cm-1": {"La": 116, "Pt": 117, "Si": 272}, "debye_temperature_of_the_mean_frequency_K": 373, "widest_gap_cm-1": 26, "branch_groups": [{"branches": 12, "range_cm-1": [0, 144], "kinetic_energy_percent": {"La": 48, "Pt": 47}}, {"branches": 12, "range_cm-1": [170, 370], "kinetic_energy_percent": {"Si": 95}}], "zero_point_energy_meV_per_atom": 36.1, "vibrational_free_energy_meV_per_atom": {"50 K": 36, "100 K": 32, "200 K": 15, "298 K": -12, "600 K": -138, "1000 K": -365}, "vibrational_entropy_J_per_K_mol_atoms": {"50 K": 3.0, "100 K": 10.1, "200 K": 22.4, "298 K": 31.1, "600 K": 47.8, "1000 K": 60.3}, "isochoric_heat_capacity_J_per_K_mol_atoms": {"50 K": 6.6, "100 K": 14.2, "200 K": 20.8, "298 K": 22.9, "600 K": 24.4, "1000 K": 24.7}, "isochoric_specific_heat_at_298_K_J_per_g_K": 0.234, "mean_on_site_force_constant_N_per_m": {"La": 117, "Pt": 193, "Si": 131}, "rms_displacement_along_one_axis_at_298_K_Å": {"La": 0.071, "Pt": 0.067, "Si": 0.079}, "rms_displacement_along_one_axis_at_0_K_Å": {"La": 0.034, "Pt": 0.03, "Si": 0.05}, "rms_displacement_by_axis_at_298_K_Å": {"La": {"a": 0.07, "b": 0.071, "c": 0.071}, "Pt": {"a": 0.069, "b": 0.067, "c": 0.066}, "Si": {"a": 0.088, "b": 0.071, "c": 0.077}}}, "structure": {"cell": {"a": 4.366, "b": 16.894, "c": 4.272}, "sites": [["La", "4c", 0, 0.1057, 0.25], ["Pt", "4c", 0, 0.3192, 0.25], ["Si", "4c", 0, 0.4636, 0.25], ["Si", "4c", 0, 0.751, 0.25]], "relaxed_in": "r²SCAN", "starting_structure": "a calculated one from the Materials Project"}, "ground_state": {"method": "r²SCAN", "program": "dft", "energy_above_hull_meV_per_atom": 0, "magnetic_order": "none"}, "notes_on_the_results": {"notes": ["The zone's boundary is listed only where a wave doubles the cell. The softest mode there has 68% of its kinetic energy on Pt and 23% on La, and moves the atoms mostly along c."]}, "run_times": {"this_property": ["r²SCAN single point (8 atoms, 512 k-points): 19 s on 4 vCPUs (AMD EPYC).", "r²SCAN single point, 73 runs: from 16 s (8 atoms, 512 k-points) to 3.8 min (64 atoms, 64 k-points) on 16 vCPUs, summing to 1.8 h.", "phonopy, phonon spectrum and thermal properties from given force constants (8 atoms): 2 s on 4 vCPUs (AMD EPYC).", "phonopy, phonon density of states from given force constants (8 atoms): 2 s on 4 vCPUs (AMD EPYC).", "phonopy, phonon dispersion from given force constants (8 atoms): 1 s on 4 vCPUs (AMD EPYC).", "Together these used 29 vCPU-hours."]}}